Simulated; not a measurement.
{"formula": "KAuF6", "space_group": "R-3m", "property": "orbital make-up of the electronic states", "method": {"name": "r²SCAN, with Löwdin's projections of the states", "program": "our DFT code", "known_error": "In our tests on 61 crystals, our DFT code and VASP agreed within 0.05 eV on a centre and 1 point on a share nine times in ten, but another choice of orbitals often changes a share by 10 to 60% of itself, and typically moves a centre by 0.1 eV, or by 0.3 for an early metal's d and 0.7 for a metal's p."}, "notes": ["Our DFT code projects the states on free atoms' orbitals, made orthogonal by Löwdin's method, and our own script averages over energy, so counts and shares are approximate.", "A shell's centre is the mean energy of the middle 80% of its filled states, over all its element's atoms, and its marks are the means around their 10% and 90% points. Its count includes its share of the bonds, so a formally empty shell has one too.", "What a shell has below the lowest energy that is counted, as in the 2s bands of N, O and F, is left out, so its count can be short.", "Energies are from the valence-band top, and states are counted down to −12 eV, or −17 for K 3p. A shell may have gaps between its marks, so its centre is a mean and needn't be a level. Weight in a distant band can pull a mark far out, and the centre too.", "The shares of the highest filled and the lowest empty state are means over any states that are degenerate with them. Those within 0.3 eV can differ, since a flatter band nearby can outweigh that state.", "The rest of the states lies in shells that aren't named, such as most elements' outer s, or in no orbital, as between the atoms. Most metals' empty p shells aren't projected on, so their neighbours' counts and shares take in part of that weight.", "These states are calculated without spin–orbit coupling, which would split Au 5d.", "The remaining notes are on the crystal's structure and ground state.", "A real form can lie above another if it is made at high pressure or temperature. DFT can also misrank two forms, as r²SCAN puts rutile above anatase, and hcp Co above bcc.", "In our tests on compounds of Rh, Ir, Pd, Pt or Au with oxygen or a halogen, the gap in r²SCAN was typically 30 to 50% narrower than HSE06's, which may itself be too wide."], "caution": "The crystal's structure or ground state is in some doubt; see the notes after the results.", "values": {"filled_shells": {"K 3p": {"electrons_per_atom": 6.0, "centre_eV": -9.36, "lower_mark_eV": -9.4, "upper_mark_eV": -9.3}, "Au 5d": {"electrons_per_atom": 7.9, "centre_eV": -5.01, "lower_mark_eV": -6.6, "upper_mark_eV": -0.3}, "F 2p": {"electrons_per_atom": 5.5, "centre_eV": -2.02, "lower_mark_eV": -5.2, "upper_mark_eV": -0.5}}, "shares_within_0.3_eV_of_the_valence_band_top_percent": {"F 2p": 75, "Au 5d": 24, "the rest": 1}, "shares_within_0.3_eV_of_the_conduction_band_bottom_percent": {"F 2p": 55, "Au 5d": 42, "the rest": 4}, "shares_of_the_highest_filled_state_percent": {"F 2p": 76, "Au 5d": 23, "the rest": 1}, "shares_of_the_lowest_empty_state_percent": {"F 2p": 53, "Au 5d": 43, "the rest": 4}}, "structure": {"cell": {"a": 7.596, "c": 7.254}, "sites": [["K", "3a", 0, 0, 0], ["Au", "3b", 0, 0, 0.5], ["F", "18h", 0.1157, 0.8843, 0.659]], "relaxed_in": "r²SCAN", "starting_structure": "a measured one from the Crystallography Open Database"}, "ground_state": {"method": "r²SCAN", "program": "our DFT code", "energy_above_hull_meV_per_atom": 6, "magnetic_order": "none"}, "notes_on_the_results": {"notes": ["The highest energy at which K 3p holds most of the states is −9.32 eV, and the next band begins 2.65 eV above that.", "The remaining notes are on the crystal's structure and ground state.", "The crystal lies 6 meV per atom above another structure of this formula, one from our own calculations in space group R-3."]}, "run_times": {"this_property": ["Our DFT code, r²SCAN single point with density of states (8 atoms, 5×5×5 k-mesh, 12×12×12 k-mesh for the density of states): 7 s on 16 vCPUs (AMD EPYC)."]}}